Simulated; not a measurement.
{"series": "recombinative desorption, as the site changes (reaction: H* + H* → H₂(g); crystal: Ge₀.₈₇₅Sn₀.₁₂₅; face: (001)-2×1; cover of the other sites: none; strain: that of growth on Ge)", "what_changes": "the site", "about": "These values are gathered from the members' own records, and the series may have further members that aren't given here. A pair of members is compared in the methods that have both. The methods disagree on it if two put it in opposite orders, each by more than any stated margin, and it's otherwise too close to tell if one is within that margin. Signs are counted likewise. A percentage is null where the mean size is within the margin. Agreement between methods doesn't show that they're right.", "quantities": [{"quantity": "the barrier from the lowest earlier minimum on the surface to the saddle, in eV", "methods_and_checks": ["Plane-wave PAW DFT on slabs in the DFT code, with no zero-point terms. A learned potential proposed the structures, r²SCAN+rVV10 converged them, and any other method is a single point on those. This sort of step missed our check against measurements. Against 6 measured barriers to the desorption of H₂ from Si, Ge and diamond, and of HCl and HBr from Ge, with zero-point terms added and the lowest of our mechanisms for each, r²SCAN+rVV10 was off by 0.33 eV on average (15% of their mean size), and too high in 4. On the same structures the error was 0.34 eV (15%) in HSE06-D3(BJ), 0.43 eV (19%) in rev-vdW-DF2, 0.49 eV (21%) in RPBE. Of 8 differences over 0.3 eV between those cases, r²SCAN+rVV10 had the right sign in 8, and was off by 0.63 eV (39%) on average. Most of the references rest on desorption peaks with an assumed prefactor, and are uncertain by about 15%. The largest misses, on diamond, are each for one mechanism. RPBE has no dispersion term, so can put a state that dispersion binds, as it does a large adsorbed molecule, far too high. The methods' agreement is therefore also counted without it."], "members": [{"member": "at neighbouring atoms of two dimers in one row (Ge–H and Ge–H)", "note": "Its own record lists a doubt.", "r²SCAN+rVV10": 1.35, "HSE06-D3(BJ)": 1.41, "rev-vdW-DF2": 1.08, "RPBE": 1.12}, {"member": "at the two atoms of one dimer (Ge–H and Ge–H)", "note": "Its own record lists a doubt.", "r²SCAN+rVV10": 1.95, "HSE06-D3(BJ)": 1.95, "rev-vdW-DF2": 1.67, "RPBE": 1.71}], "agreement": {"margin": 0.03, "all methods but RPBE": {"on_each_member's_sign": {"agree": 2, "disagree": 0}, "on_each_pair's_order": {"agree": 1, "disagree": 0}}, "all methods": {"on_each_member's_sign": {"agree": 2, "disagree": 0}, "on_each_pair's_order": {"agree": 1, "disagree": 0}}, "HSE06-D3(BJ) against r²SCAN+rVV10": {"on_each_member's_sign": {"agree": 2, "disagree": 0}, "on_each_pair's_order": {"agree": 1, "disagree": 0}, "mean_difference": 0.03, "mean_absolute_difference_as_percent_of_the_mean_size": 1.8, "mean_absolute_difference_in_changes_between_members_as_percent_of_their_mean_size": 10.0}, "rev-vdW-DF2 against r²SCAN+rVV10": {"on_each_member's_sign": {"agree": 2, "disagree": 0}, "on_each_pair's_order": {"agree": 1, "disagree": 0}, "mean_difference": -0.275, "mean_absolute_difference_as_percent_of_the_mean_size": 16.7, "mean_absolute_difference_in_changes_between_members_as_percent_of_their_mean_size": 1.7}, "RPBE against r²SCAN+rVV10": {"on_each_member's_sign": {"agree": 2, "disagree": 0}, "on_each_pair's_order": {"agree": 1, "disagree": 0}, "mean_difference": -0.235, "mean_absolute_difference_as_percent_of_the_mean_size": 14.2, "mean_absolute_difference_in_changes_between_members_as_percent_of_their_mean_size": 1.7}}}, {"quantity": "the largest rise on the whole way from the reactants to the products, any desorption included, in eV", "methods_and_checks": ["Plane-wave PAW DFT on slabs in the DFT code, with no zero-point terms. A learned potential proposed the structures, r²SCAN+rVV10 converged them, and any other method is a single point on those. This sort of step missed our check against measurements. Against 6 measured barriers to the desorption of H₂ from Si, Ge and diamond, and of HCl and HBr from Ge, with zero-point terms added and the lowest of our mechanisms for each, r²SCAN+rVV10 was off by 0.33 eV on average (15% of their mean size), and too high in 4. On the same structures the error was 0.34 eV (15%) in HSE06-D3(BJ), 0.43 eV (19%) in rev-vdW-DF2, 0.49 eV (21%) in RPBE. Of 8 differences over 0.3 eV between those cases, r²SCAN+rVV10 had the right sign in 8, and was off by 0.63 eV (39%) on average. Most of the references rest on desorption peaks with an assumed prefactor, and are uncertain by about 15%. The largest misses, on diamond, are each for one mechanism. RPBE has no dispersion term, so can put a state that dispersion binds, as it does a large adsorbed molecule, far too high. The methods' agreement is therefore also counted without it."], "members": [{"member": "at neighbouring atoms of two dimers in one row (Ge–H and Ge–H)", "note": "Its own record lists a doubt.", "r²SCAN+rVV10": 1.35, "HSE06-D3(BJ)": 1.41, "rev-vdW-DF2": 1.08, "RPBE": 1.12}, {"member": "at the two atoms of one dimer (Ge–H and Ge–H)", "note": "Its own record lists a doubt.", "r²SCAN+rVV10": 1.95, "HSE06-D3(BJ)": 1.95, "rev-vdW-DF2": 1.67, "RPBE": 1.71}], "agreement": {"margin": 0.03, "all methods but RPBE": {"on_each_member's_sign": {"agree": 2, "disagree": 0}, "on_each_pair's_order": {"agree": 1, "disagree": 0}}, "all methods": {"on_each_member's_sign": {"agree": 2, "disagree": 0}, "on_each_pair's_order": {"agree": 1, "disagree": 0}}, "HSE06-D3(BJ) against r²SCAN+rVV10": {"on_each_member's_sign": {"agree": 2, "disagree": 0}, "on_each_pair's_order": {"agree": 1, "disagree": 0}, "mean_difference": 0.03, "mean_absolute_difference_as_percent_of_the_mean_size": 1.8, "mean_absolute_difference_in_changes_between_members_as_percent_of_their_mean_size": 10.0}, "rev-vdW-DF2 against r²SCAN+rVV10": {"on_each_member's_sign": {"agree": 2, "disagree": 0}, "on_each_pair's_order": {"agree": 1, "disagree": 0}, "mean_difference": -0.275, "mean_absolute_difference_as_percent_of_the_mean_size": 16.7, "mean_absolute_difference_in_changes_between_members_as_percent_of_their_mean_size": 1.7}, "RPBE against r²SCAN+rVV10": {"on_each_member's_sign": {"agree": 2, "disagree": 0}, "on_each_pair's_order": {"agree": 1, "disagree": 0}, "mean_difference": -0.235, "mean_absolute_difference_as_percent_of_the_mean_size": 14.2, "mean_absolute_difference_in_changes_between_members_as_percent_of_their_mean_size": 1.7}}}, {"quantity": "the reaction energy, in eV", "methods_and_checks": ["Plane-wave PAW DFT on slabs in the DFT code, with no zero-point terms. A learned potential proposed the structures, r²SCAN+rVV10 converged them, and any other method is a single point on those. This sort of step missed our check against measurements. Against 6 measured barriers to the desorption of H₂ from Si, Ge and diamond, and of HCl and HBr from Ge, with zero-point terms added and the lowest of our mechanisms for each, r²SCAN+rVV10 was off by 0.33 eV on average (15% of their mean size), and too high in 4. On the same structures the error was 0.34 eV (15%) in HSE06-D3(BJ), 0.43 eV (19%) in rev-vdW-DF2, 0.49 eV (21%) in RPBE. Of 8 differences over 0.3 eV between those cases, r²SCAN+rVV10 had the right sign in 8, and was off by 0.63 eV (39%) on average. Most of the references rest on desorption peaks with an assumed prefactor, and are uncertain by about 15%. The largest misses, on diamond, are each for one mechanism. RPBE has no dispersion term, so can put a state that dispersion binds, as it does a large adsorbed molecule, far too high. The methods' agreement is therefore also counted without it."], "members": [{"member": "at neighbouring atoms of two dimers in one row (Ge–H and Ge–H)", "note": "Its own record lists a doubt.", "r²SCAN+rVV10": 1.08, "HSE06-D3(BJ)": 1.0, "rev-vdW-DF2": 0.68, "RPBE": 0.54}, {"member": "at the two atoms of one dimer (Ge–H and Ge–H)", "note": "Its own record lists a doubt.", "r²SCAN+rVV10": 1.2, "HSE06-D3(BJ)": 1.16, "rev-vdW-DF2": 0.77, "RPBE": 0.64}], "agreement": {"margin": 0.03, "all methods but RPBE": {"on_each_member's_sign": {"agree": 2, "disagree": 0}, "on_each_pair's_order": {"agree": 1, "disagree": 0}}, "all methods": {"on_each_member's_sign": {"agree": 2, "disagree": 0}, "on_each_pair's_order": {"agree": 1, "disagree": 0}}, "HSE06-D3(BJ) against r²SCAN+rVV10": {"on_each_member's_sign": {"agree": 2, "disagree": 0}, "on_each_pair's_order": {"agree": 1, "disagree": 0}, "mean_difference": -0.06, "mean_absolute_difference_as_percent_of_the_mean_size": 5.3, "mean_absolute_difference_in_changes_between_members_as_percent_of_their_mean_size": 33.3}, "rev-vdW-DF2 against r²SCAN+rVV10": {"on_each_member's_sign": {"agree": 2, "disagree": 0}, "on_each_pair's_order": {"agree": 1, "disagree": 0}, "mean_difference": -0.415, "mean_absolute_difference_as_percent_of_the_mean_size": 36.4, "mean_absolute_difference_in_changes_between_members_as_percent_of_their_mean_size": 25.0}, "RPBE against r²SCAN+rVV10": {"on_each_member's_sign": {"agree": 2, "disagree": 0}, "on_each_pair's_order": {"agree": 1, "disagree": 0}, "mean_difference": -0.55, "mean_absolute_difference_as_percent_of_the_mean_size": 48.2, "mean_absolute_difference_in_changes_between_members_as_percent_of_their_mean_size": 16.7}}}]}